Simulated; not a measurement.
{"formula": "CaAg2BiSb", "space_group": "P4/nmm", "property": "optical response and colour of a metal", "method": {"name": "r²SCAN+rVV10", "program": "dft", "known_error": "In our tests on 21 metals, its reflectance near 633 nm missed the measured one by 4 percentage points in the median, but by 19 to 28 in copper, TiN and AuAl₂, and in an earlier test by 38 in VN."}, "notes": ["The spectrum is that of independent particles, without local fields or spin–orbit coupling. The free electrons' damping isn't calculated, but taken as 0.1 eV. The transitions between bands are smeared by 0.1 eV, and their lifetimes, which would smooth peaks and dips, are left out.", "A reflectance is a flat surface's at normal incidence, and the colour is that of its mirror reflection in daylight. They and ε are means over polarisations. The film is free-standing and has that mean ε, and the sunlight is AM1.5G. The sphere is far smaller than the wavelength, and a value for a range is a mean over photon energy. The dip is the lowest clear local minimum from 390 to 750 nm, and its place is only rough.", "r²SCAN+rVV10 puts the filled d bands of Ag too high, so any transitions from them begin too low, in a true metal by some tenths of an eV.", "The lowest plasmon is taken as the first energy at which ε₁ rises through zero with an ε₂ under 2, or under 5 if that zero is sharp. The strongest peak of energy loss can lie far higher. Over 8 eV ε₁ often grazes zero, so the plasmon can be many eV wide, and another zero could have counted. Its energy hasn't been tested against measurement."], "values": {"unscreened_plasma_energy_of_free_electrons_eV": 4.46, "least_unscreened_plasma_energy_over_polarisations_eV": 1.06, "polarisation_of_plasmon_and_onset": "across c", "lowest_plasmon_eV": 11.86, "interband_onset_eV": null, "reflectance_percent": {"450 nm": 50, "550 nm": 43, "633 nm": 42, "650 nm": 41}, "permittivity_at_633_nm": {"ε1": 11, "ε2": 17}, "dip_in_reflectance": {"wavelength_nm": 740, "reflectance_percent": 39}, "interband_ε2": {"0.5 eV": 7.0, "0.75 eV": 23, "1 eV": 14, "1.25 eV": 7.8, "1.5 eV": 7.3, "2 eV": 17, "3 eV": 17, "5 eV": 5.6}, "colour_CIELAB": {"L*": 72, "a*": 1, "b*": -7, "C*": 7}, "sunlight_absorbed_by_an_opaque_piece_percent": 47, "daylight_through_a_10_nm_film_percent": 26, "width_of_hyperbolic_range_eV": 0.6, "absorption_of_a_small_sphere_in_water_um2_per_um3": {"400 to 700 nm": 12, "700 to 1350 nm": 9.1}, "mean_interband_ε2_from_800_to_2500_nm": 12}, "structure": {"origin_choice": 2, "cell": {"a": 4.59, "c": 12.313}, "sites": [["Ca", "2c", 0.25, 0.25, 0.217], ["Ag", "2a", 0.75, 0.25, 0], ["Ag", "2c", 0.25, 0.25, 0.6502], ["Bi", "2b", 0.75, 0.25, 0.5], ["Sb", "2c", 0.25, 0.25, 0.864]], "relaxed_in": "r²SCAN+rVV10", "starting_structure": "a calculated one from the Open Quantum Materials Database"}, "ground_state": {"method": "r²SCAN+rVV10", "program": "dft", "energy_above_hull_meV_per_atom": 122, "magnetic_order": "none"}, "notes_on_the_results": {"notes": ["The free electrons' plasma energy is 4.46 eV (5.4 across c and 1.1 along c). The plasmon is given for light polarised across c, where the crystal conducts best. That polarisation's ε₁ first rises through zero at 1.61 eV, but with an ε₂ of 6.7 that is too damped to count as a plasmon. The lowest zero that is sharp, or has little loss, is the plasmon at 11.86 eV.", "Up to 8 eV, the mean ε₂ of the transitions between bands has local peaks of 22 at 0.8 eV and 19 at 2.6 eV. For light polarised across c, the ε₂ of the transitions between bands is already over 1 at 0.3 eV, the lowest energy that is looked at, so no onset is given. A clear window, in which it stays under 1 just above the plasmon, is looked for only where the plasmon lies under 5 eV.", "At 633 nm, by axis, ε is 4.2 + 9.0i across c and 24 + 32i along c. Depending on the polarisation, it reflects 35% across c and 57% along c, a contrast of 22 points.", "Between 0.5 and 5 eV, a small sphere of it in water absorbs with its most prominent peak at 1.50 eV, where its cross-section for each volume is 18 μm² per μm³ and ε is −3.2 + 6.2i for the polarisation that absorbs most. By 5 eV that cross-section has risen further, to 90. The sphere's plasmon needs ε₁ near −3.5 and a small ε₂.", "From 0.79 eV to 1.39 eV the crystal is hyperbolic: ε₁ is negative for one polarisation and positive for another, and in both larger in size than ε₂. The loss matters least at 1.10 eV, where ε is −19 + 13i across c and 17 + 11i along c. Its lower end is set by the negative ε₁, and just beyond it ε is −34 + 35i across c. Its upper end is set by the negative ε₁, and just beyond it ε is −6.7 + 6.7i across c. The next widest such range is from 0.30 to 0.67 eV."]}, "run_times": {"this_property": ["r²SCAN+rVV10 single point with independent-particle optics (10 atoms, 256 k-points, 128-point k-mesh for the optics, 162 bands, k·p interpolation between the k-points): 75 s on 4 vCPUs (AMD EPYC)."]}}